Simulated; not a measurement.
{"formula": "Hf2MoB6", "space_group": "P6/mmm", "property": "plasma frequency and Fermi velocity", "method": {"name": "r²SCAN", "program": "The DFT code and BoltzTraP2 26.3.1", "known_error": "In our tests on 28 metals, its plasma frequencies missed the measured ones by 13% in the median and were mostly too high, most of all in the magnets Fe and FeSn, at 1.7 and 2.6 times the measured."}, "notes": ["BoltzTraP2 interpolated the bands from 190 irreducible k-points. The sums over the Fermi surface are at 300 K, without spin–orbit coupling. The plasma frequency is Drude's, unscreened. All electrons are taken to have one mean free path λ, which isn't calculated. Correlations that make electrons heavier are left out.", "These are the figures of the magnetic order that is given, and can change much with that order.", "The remaining notes are on the crystal's structure and ground state.", "r²SCAN can give a metal moments that are too large, or that the real one lacks, and can choose the wrong order."], "caution": "The crystal's structure or ground state is in some doubt; see the notes after the results.", "values": {"plasma_frequency_eV": 5.87, "rms_fermi_velocity_1e5_m_per_s": 6.64, "resistivity_times_mean_free_path_1e-16_ohm_m2": 9.97, "lowest_plasma_frequency_eV": 5.67, "highest_plasma_frequency_eV": 5.96, "resistivity_times_mean_free_path_along_best_axis_1e-16_ohm_m2": 9.86, "resistivity_times_mean_free_path_along_worst_axis_1e-16_ohm_m2": 10.2, "spin_polarisation_of_current_percent": -16}, "structure": {"cell": {"a": 5.352, "c": 3.446}, "sites": [["Hf", "2c", "1/3", "2/3", 0], ["Mo", "1a", 0, 0, 0], ["B", "6k", 0.3305, 0, 0.5]], "relaxed_in": "r²SCAN", "starting_structure": "a calculated one from the Alexandria database"}, "ground_state": {"method": "r²SCAN", "program": "dft", "energy_above_hull_meV_per_atom": 71, "magnetic_order": "ferromagnetic", "kind_of_order_is_decided_in_this_method": false}, "notes_on_the_results": {"notes": ["The plasma frequency is 5.96 eV in the ab plane and 5.67 along c, with a root mean square of 5.87.", "The resistivity times λ is 9.86 × 10⁻¹⁶ Ω m² in the ab plane and 10.2 along c, with a harmonic mean of 9.97.", "The mean plasma frequency is 3.80 eV for the majority spin and 4.47 eV for the minority spin, which add in squares. In these sums the two spins have 0.14 and 0.15 states per eV and atom, with root-mean-square velocities of 6.21 and 7.00 × 10⁵ m/s. With one relaxation time, the current's spin polarisation is 16%, in favour of the minority spin.", "The remaining notes are on the crystal's structure and ground state.", "The magnetic order is undecided, since the lowest states are too close to rank with confidence."]}, "run_times": {"this_property": ["r²SCAN single point with band energies, 3 runs (9 atoms, 1,400 k-points, spin-polarised): from 9 s (bands at 190 k-points) to 16 s (bands at 320 k-points) on 16 vCPUs (AMD EPYC), summing to 35 s.", "BoltzTraP2, band interpolation and Boltzmann transport, 2 runs (9 atoms, 9 bands): 16 s (190 irreducible k-points) and 20 s (96 irreducible k-points) on 4 vCPUs (AMD EPYC).", "Together these used 12 vCPU-minutes."]}}